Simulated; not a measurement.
{"formula": "Ba2PbTe3", "space_group": "Immm", "property": "electric field gradients and quadrupole couplings", "method": {"name": "r²SCAN+rVV10", "program": "dft", "known_error": "In our tests on 74 crystals, 83 quadrupole couplings of various elements lay typically 10% from the measured ones, and within 25% four times in five, though small ones can be far off."}, "notes": ["The gradients are for atoms at rest. Vzz is the tensor's principal value of largest size. A coupling is the size of eQVzz/h, for the isotope's tabulated quadrupole moment Q (Stone, IAEA, INDC(NDS)-0833, 2021). A site's number counts its element's sites in the structure's order.", "Spin–orbit coupling is left out, which can move the gradients at and beside Pb and Te. In our tests it moved some heavy elements' by next to nothing, and Bi's in Bi₂Se₃ by over half.", "We haven't compared a gradient at Pb with measurement, so the known error doesn't cover it.", "The remaining notes are on the crystal's structure and ground state.", "Without spin–orbit coupling, the gap in r²SCAN+rVV10 of a compound of Pb, Bi or Po can be far wider than the real one, as it is in PbTe and Bi₂Te₃.", "With spin–orbit coupling a gap in r²SCAN+rVV10 is usually too narrow, so it needn't be nearer the real one than the gap without."], "structure": {"cell": {"a": 4.839, "b": 6.863, "c": 14.536}, "sites": [["Ba", "4i", 0, 0, 0.3323], ["Pb", "2a", 0, 0, 0], ["Te", "2d", 0.5, 0, 0.5], ["Te", "4j", 0.5, 0, 0.1568]], "relaxed_in": "r²SCAN+rVV10", "starting_structure": "a calculated one from the Alexandria database"}, "values": {"sites": {"Ba": {"Vzz_1e21_V_per_m2": -1.74, "asymmetry": 0.51, "Vzz_axis": "along b (towards a neighbouring Te)", "isotope": "137Ba", "quadrupole_coupling_size_MHz": 9.94, "highest_NQR_line_MHz": 5.18}, "Pb": {"Vzz_1e21_V_per_m2": 7.66, "asymmetry": 0.3}, "Te1": {"Vzz_1e21_V_per_m2": 26.9, "asymmetry": 0.09}, "Te2": {"Vzz_1e21_V_per_m2": -13.7, "asymmetry": 0.22}}}, "ground_state": {"method": "r²SCAN+rVV10", "program": "dft", "energy_above_hull_meV_per_atom": 32, "magnetic_order": "none"}, "run_times": {"this_property": ["r²SCAN+rVV10 single point with electric field gradients (6 atoms, 160 k-points): 31 s on 4 vCPUs (Intel Xeon)."]}}